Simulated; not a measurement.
{"formula": "SrMgSbI", "space_group": "R-3m", "property": "refractive index and optical absorption", "method": {"name": "r²SCAN+rVV10 by independent particles, moved to HSE06's gap, without excitons, local fields, phonons or spin–orbit coupling", "program": "dft", "known_error": "In our tests on 54 crystals with direct gaps over 1.2 eV, it missed the refractive index measured below the gap by 3% on average, while Abbe numbers were about a quarter too high, and absorption near the edge was often only half the measured."}, "notes": ["Local fields would lower the index and the absorption most for light polarised perpendicular to its layers. In our tests on four layered semiconductors, that index less the one within the layers was 0.2 to 0.6 too high, so a large birefringence may be half the real one, and a small one many times too small or of the wrong sign. If p, d or f levels of Sb and I form a band edge, spin–orbit coupling mixes them, which can brighten a weak or forbidden transition, though not one that parity forbids, and can shrink the spread between polarisations.", "The onsets share the error of HSE06's gap. In our tests on 150 semiconductors to which it gave 1 to 4 eV, HSE06 missed the measured gap by 0.3 eV on average, and was up to about 1 eV too narrow in ionic ones.", "The remaining notes are on the crystal's structure and ground state.", "The gap in r²SCAN+rVV10 is typically 20 to 30% too narrow, by our tests.", "With spin–orbit coupling a gap in r²SCAN+rVV10 is usually too narrow, so it needn't be nearer the real one than the gap without."], "caution": "Some of these results are doubtful; see the notes after them.", "values": {"refractive_index_at_long_wavelengths": 2.47, "electronic_permittivity": 6.12, "refractive_index_at_589_nm": 2.75, "refractive_index_at_589_nm_by_polarisation": {"across c": 2.79, "along c": 2.68}, "birefringence_at_long_wavelengths": 0.043, "birefringence_at_589_nm": 0.107, "abbe_number": null, "onset_of_direct_absorption_at_1_per_μm_eV": 2.95, "onset_above_band_gap_eV": 0.92, "onset_of_direct_absorption_at_10_per_μm_eV": 3.14, "direct_absorption_at_589_nm_per_μm": 0, "efficiency_of_an_ideal_solar_cell_0.5_μm_thick_by_direct_absorption_percent": 4.2}, "structure": {"cell": {"a": 4.714, "c": 44.465}, "sites": [["Sr", "6c", 0, 0, 0.0882], ["Mg", "6c", 0, 0, 0.3109], ["Sb", "6c", 0, 0, 0.376], ["I", "6c", 0, 0, 0.2044]], "relaxed_in": "r²SCAN+rVV10", "starting_structure": "a calculated one from the Alexandria database"}, "ground_state": {"method": "r²SCAN+rVV10", "program": "dft", "energy_above_hull_meV_per_atom": 8, "magnetic_order": "none"}, "notes_on_the_results": {"notes": ["Every transition is moved up by 0.13 eV, which makes the least direct gap 2.53 eV, as in HSE06. The band gap in HSE06 is 2.03 eV, and without phonons nothing is absorbed between the two.", "The transition across r²SCAN+rVV10's least direct gap, at Γ, is forbidden or nearly so: its Kane energy 2|p|²/m is under 0.01 eV. The first transition at that point whose mean Kane energy is 1 eV or more lies 0.47 eV higher.", "Direct absorption that is under 1 per μm, but can still matter in a thick piece, begins at the least direct gap of 2.53 eV.", "Some polarisation reaches 1 per μm at 2.93 eV, and at 3.25 eV all of them do, a spread of 0.32 eV. By axis, it is first reached at 2.93 eV across c and 3.25 eV along c.", "Up to 10 eV, the mean ε₂, smoothed by 0.1 eV, has peaks of 11 at 3.5 eV, 14 at 4.9 eV and 4.0 at 6.6 eV.", "The mean index rises by 0.2890 from 656 to 486 nm, for an Abbe number of 6.1, which doesn't count, since the crystal absorbs at or near those wavelengths.", "Sunlight (AM1.5G) offers 13.9 mA/cm² above the band gap of 2.03 eV, of which a film 500 nm thick on a mirror, with no reflection at its front, absorbs 2.7 by direct transitions. With only the radiative loss of a perfect absorber with that gap, a film's efficiency would be 4.2%. With so indirect a gap a real film also absorbs with a phonon's help, as silicon does, and could be far more efficient.", "Spin–orbit coupling, which is left out, narrows the least direct gap by 0.22 eV, and may move the onsets by as much."]}, "run_times": {"this_property": ["HSE06 single point with band energies (8 atoms, 49 k-points, bands at 3 k-points): 34 s on 16 vCPUs (Intel Xeon).", "r²SCAN+rVV10 single point with independent-particle optics (8 atoms, 100 k-points, 111 bands, k·p interpolation between the k-points): 47 s on 4 vCPUs (Intel Xeon).", "r²SCAN+rVV10 single point with independent-particle optics (8 atoms, 100 k-points, 1 k-point for the optics, 27 empty bands): 37 s on 4 vCPUs (Intel Xeon).", "Together these used 15 vCPU-minutes."]}}